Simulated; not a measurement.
{"series": "Core levels of the products of the adsorption of the compounds MBr4 on bare Mo(110)", "what_changes": "the central atom M", "about": "These values are gathered from the members' own records, and the series may have further members that aren't given here. A pair of members is compared in the methods that have both. The methods disagree on it if two put it in opposite orders, each by more than any stated margin, and it's otherwise too close to tell if one is within that margin. Signs are counted likewise. A percentage is null where the mean size is within the margin. Agreement between methods doesn't show that they're right.", "quantities": [{"quantity": "shift of the named atom's line from the free molecule's, in eV", "methods_and_checks": ["Plane-wave PAW DFT in VASP 6.6.1, as the difference of total energies with and without a core hole, corrected on a surface for the hole's periodic images. Each functional takes the same structure, which r²SCAN+rVV10 in our DFT code relaxed, mostly from a learned potential's proposal. Each element's binding energies are tied to one measured line, so the functionals' agreement on their size shows little, and it's their changes between members that test them. The runs have a frozen core, and on our test molecules r²SCAN's 2p shifts of Al, Si, P and S were on average 6 to 7% larger than all-electron PySCF's, by up to 0.6 eV, and some metals' were off by as large a share or more. A small shift whose initial- and final-state parts nearly cancel can be off by a larger one. A member with unlike atoms of an element gives the sort that its note names. Unless the quantity names an element, that atom can be of another element from one member to the next, as the one that binds comes first. Outside metals each face has its own zero, its vacuum level, so a change of binding energy between faces includes that of their potentials, and spectra wouldn't show it as it stands. Members can differ in their site and coverage, and their own records have the known errors."], "members": [{"member": "SiBr4", "note": "2p3/2 of Si in BrSi, bonded to Br, and to 4 Mo of the surface; counted from free SiBr4's Si bonded to 4 Br; its sort is unchecked against measurements", "r²SCAN": -5.99, "RPBE": -5.78, "PBEsol": -5.49}, {"member": "TiBr4", "note": "2p3/2 of Ti in Br4Ti, bonded to 4 Br, and to 4 Mo of the surface; counted from free TiBr4's Ti bonded to 4 Br; its own record has a doubt; its sort is unchecked against measurements. The runs have no spin, and for such a Ti cases with and without spin compare poorly.", "RPBE": -5.12, "PBEsol": -4.84}]}, {"quantity": "Br 3d5/2 binding energy from the Fermi level, in eV", "methods_and_checks": ["Plane-wave PAW DFT in VASP 6.6.1, as the difference of total energies with and without a core hole, corrected on a surface for the hole's periodic images. Each functional takes the same structure, which r²SCAN+rVV10 in our DFT code relaxed, mostly from a learned potential's proposal. Each element's binding energies are tied to one measured line, so the functionals' agreement on their size shows little, and it's their changes between members that test them. The runs have a frozen core, and on our test molecules r²SCAN's 2p shifts of Al, Si, P and S were on average 6 to 7% larger than all-electron PySCF's, by up to 0.6 eV, and some metals' were off by as large a share or more. A small shift whose initial- and final-state parts nearly cancel can be off by a larger one. A member with unlike atoms of an element gives the sort that its note names. Unless the quantity names an element, that atom can be of another element from one member to the next, as the one that binds comes first. Outside metals each face has its own zero, its vacuum level, so a change of binding energy between faces includes that of their potentials, and spectra wouldn't show it as it stands. Members can differ in their site and coverage, and their own records have the known errors."], "members": [{"member": "SiBr4", "note": "3d5/2 of Br, bonded to 3 Mo of the surface; its sort is unchecked against measurements", "r²SCAN": 69.65, "RPBE": 69.72, "PBEsol": 69.71}, {"member": "TiBr4", "note": "3d5/2 of Br in Br4Ti, bonded to Ti, and to 3 Mo of the surface; its sort is unchecked against measurements", "r²SCAN": 69.88, "RPBE": 69.91, "PBEsol": 69.9}], "agreement": {"margin": 0.1, "all methods": {"on_each_member's_sign": {"agree": 2, "disagree": 0}, "on_each_pair's_order": {"agree": 1, "disagree": 0}}, "RPBE against r²SCAN": {"on_each_member's_sign": {"agree": 2, "disagree": 0}, "on_each_pair's_order": {"agree": 1, "disagree": 0}, "mean_difference": 0.05, "mean_absolute_difference_as_percent_of_the_mean_size": 0.1, "mean_absolute_difference_in_changes_between_members_as_percent_of_their_mean_size": 17.4}, "PBEsol against r²SCAN": {"on_each_member's_sign": {"agree": 2, "disagree": 0}, "on_each_pair's_order": {"agree": 1, "disagree": 0}, "mean_difference": 0.04, "mean_absolute_difference_as_percent_of_the_mean_size": 0.1, "mean_absolute_difference_in_changes_between_members_as_percent_of_their_mean_size": 17.4}}}, {"quantity": "shift from the substrate's own line, of a surface atom that the species has changed, in eV", "methods_and_checks": ["Plane-wave PAW DFT in VASP 6.6.1, as the difference of total energies with and without a core hole, corrected on a surface for the hole's periodic images. Each functional takes the same structure, which r²SCAN+rVV10 in our DFT code relaxed, mostly from a learned potential's proposal. Each element's binding energies are tied to one measured line, so the functionals' agreement on their size shows little, and it's their changes between members that test them. The runs have a frozen core, and on our test molecules r²SCAN's 2p shifts of Al, Si, P and S were on average 6 to 7% larger than all-electron PySCF's, by up to 0.6 eV, and some metals' were off by as large a share or more. A small shift whose initial- and final-state parts nearly cancel can be off by a larger one. A member with unlike atoms of an element gives the sort that its note names. Unless the quantity names an element, that atom can be of another element from one member to the next, as the one that binds comes first. Outside metals each face has its own zero, its vacuum level, so a change of binding energy between faces includes that of their potentials, and spectra wouldn't show it as it stands. Members can differ in their site and coverage, and their own records have the known errors."], "members": [{"member": "SiBr4", "note": "3d5/2 of surface Mo bonded to 10 Mo, and to Si of the species; its sort is unchecked against measurements", "r²SCAN": -0.32, "RPBE": -0.33, "PBEsol": -0.34}, {"member": "TiBr4", "note": "3d5/2 of surface Mo bonded to 10 Mo, and to Ti and Br of the species; its sort is unchecked against measurements", "r²SCAN": -0.24, "RPBE": -0.25, "PBEsol": -0.25}], "agreement": {"margin": 0.1, "all methods": {"on_each_member's_sign": {"agree": 2, "disagree": 0}, "on_each_pair's_order": {"agree": 0, "disagree": 0, "too_close_to_tell": 1}}, "RPBE against r²SCAN": {"on_each_member's_sign": {"agree": 2, "disagree": 0}, "on_each_pair's_order": {"agree": 0, "disagree": 0, "too_close_to_tell": 1}, "mean_difference": -0.01, "mean_absolute_difference_as_percent_of_the_mean_size": 3.6, "mean_absolute_difference_in_changes_between_members_as_percent_of_their_mean_size": null}, "PBEsol against r²SCAN": {"on_each_member's_sign": {"agree": 2, "disagree": 0}, "on_each_pair's_order": {"agree": 0, "disagree": 0, "too_close_to_tell": 1}, "mean_difference": -0.015, "mean_absolute_difference_as_percent_of_the_mean_size": 5.4, "mean_absolute_difference_in_changes_between_members_as_percent_of_their_mean_size": null}}}]}